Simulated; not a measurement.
{"formula": "C12H32CuF2N4O4", "space_group": "P-1", "property": "Bader charges", "method": {"name": "r²SCAN+rVV10, with Bader's analysis of the density", "program": "our DFT code", "known_error": "In our tests on over 100 crystals, our DFT code's and VASP's mean charges of an element differed by 0.01 e in the median, and by about 0.3 e at most, in perchlorates, where our DFT code's match a calculation with all the electrons."}, "notes": ["Sites are numbered by element in the order of the structure's list, and are given only where an element's atoms differ by 0.05 e or more.", "A Bader charge is not an oxidation state: in a salt it's usually smaller, and in an alloy it also counts how the atoms share the space.", "Our own script averages the atoms' charges, and gives any maximum of the density on a bond between two like atoms of a non-metal or metalloid to those atoms.", "The remaining notes are on the crystal's structure and ground state.", "Without a U, the gap in r²SCAN+rVV10 of a compound with moments on an open d shell can be several times too narrow.", "r²SCAN+rVV10 can choose the wrong magnetic order, or give one to a crystal that really has none."], "caution": "The crystal's structure or ground state is in some doubt; see the notes after the results.", "structure": {"cell": {"a": 7.008, "b": 7.029, "c": 9.853, "alpha": 108.34, "beta": 93.48, "gamma": 112.21}, "sites": [["N", "2i", 0.0913, 0.8935, 0.1487], ["N", "2i", 0.1383, 0.8462, 0.8586], ["H", "2i", 0.0352, 0.2501, 0.8597], ["H", "2i", 0.0572, 0.2044, 0.482], ["H", "2i", 0.1385, 0.663, 0.6452], ["H", "2i", 0.1463, 0.0264, 0.6541], ["H", "2i", 0.1712, 0.7334, 0.8894], ["H", "2i", 0.1419, 0.5698, 0.2592], ["H", "2i", 0.202, 0.9506, 0.367], ["H", "2i", 0.2105, 0.848, 0.12], ["H", "2i", 0.232, 0.5705, 0.4307], ["H", "2i", 0.2819, 0.9721, 0.8684], ["H", "2i", 0.2969, 0.3196, 0.1367], ["H", "2i", 0.3673, 0.4453, 0.7645], ["H", "2i", 0.3874, 0.6698, 0.0186], ["H", "2i", 0.4369, 0.3291, 0.4392], ["H", "2i", 0.4864, 0.1834, 0.273], ["H", "2i", 0.486, 0.7299, 0.1826], ["Cu", "1a", 0, 0, 0], ["C", "2i", 0.0021, 0.1168, 0.3638], ["C", "2i", 0.0338, 0.7278, 0.7024], ["C", "2i", 0.1682, 0.0425, 0.3042], ["C", "2i", 0.172, 0.4681, 0.3145], ["C", "2i", 0.3419, 0.3997, 0.2573], ["C", "2i", 0.3727, 0.2405, 0.3222], ["O", "2i", 0.4685, 0.4053, 0.7063], ["O", "2i", 0.4633, 0.7956, 0.1119], ["F", "2i", 0.2282, 0.4964, 0.8687]], "relaxed_in": "r²SCAN+rVV10", "starting_structure": "a measured one from the Crystallography Open Database"}, "values": {"mean_charges_e": {"N": -1.17, "H": 0.24, "Cu": 1.0, "C": 0.21, "O": -1.25, "F": -0.81}, "charges_of_unlike_sites_e": {"H1": 0.49, "H2": 0.02, "H3": 0.01, "H4": 0.03, "H5": 0.46, "H6": 0.03, "H7": 0.01, "H8": 0.44, "H9": 0.01, "H10": 0.47, "H11": -0.02, "H12": 0.65, "H13": 0.64, "H14": 0.04, "H15": 0.02, "H16": 0.62, "C1": 0.0, "C2": 0.35, "C3": 0.35, "C4": 0.01, "C5": 0.53, "C6": -0.01, "O1": -1.21, "O2": -1.28}, "mean_basin_volumes_Å3": {"N": 12.3, "H": 4.7, "Cu": 11.9, "C": 7.2, "O": 17.6, "F": 17.6}}, "ground_state": {"method": "r²SCAN+rVV10", "program": "our DFT code", "energy_above_hull_meV_per_atom": 94, "magnetic_order": "ferromagnetic", "kind_of_order_is_decided_in_this_method": false}, "notes_on_the_results": {"notes": ["The basins leave out 3% of the cell, where the density is under 0.001 electrons per bohr³.", "The remaining notes are on the crystal's structure and ground state.", "The magnetic order is undecided, since the lowest states are too close to rank with confidence. The spins lie 7.0 Å or more apart and hardly couple, so they would be paramagnetic at all but the lowest temperatures."]}, "run_times": {"this_property": ["Our DFT code, r²SCAN+rVV10 single point with Bader charges (55 atoms, 112 k-points, spin-polarised): 96 s on 16 vCPUs (AMD EPYC)."]}}